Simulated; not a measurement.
{"formula": "Sr3YRhO6", "space_group": "R-3c", "property": "core-level shift in X-ray photoemission", "of": {"line": "Rh 3d", "reference": "rhodium, in space group 225"}, "method": {"name": "r²SCAN without spin–orbit coupling, with a core electron taken out of one atom in a supercell of 44 atoms, and the valence electrons relaxed (ΔSCF). Our own script subtracts the reference crystal's result", "program": "VASP 6.6.1, with our DFT code and pydefect 0.10.1 for a charged supercell's images", "known_error": "In our tests on 16 lines of oxides with a gap, 11 shifts were 0.4 to 1.5 eV above the measured ones, by 1.1 on average, and the others, which were Ti's and those of the narrow-gap Bi₂O₂Se, were up to 0.8 below them."}, "notes": ["The hole leaves the supercell charged. The screening part includes a correction of +0.55 eV for its periodic images, with the electrons' permittivity of 4.2 to 5.0 that our DFT code gives in r²SCAN.", "Counted from the valence band's top, as the known error's measurements of such crystals are too, a shift tells as much of that top as of the atom's charge. Counted from the Fermi level, as most spectra are, the line would lie higher by up to that top's real distance from the conduction band. The top is r²SCAN's, whose error differs between kinds of state, so a small shift between two crystals with unlike tops may be the functional's.", "A positive shift is a higher binding energy than the reference's. The initial-state part is from the level's depth in the ground state, and the screening part is positive where the hole is screened less well than in the reference. Satellites, vibrations and surfaces are left out.", "The level's depth is from the crystal's own cell, and the screening part from two runs of the supercell with the same settings, with the hole and without. There the hole's atom is a species of its own, and the others may have softer PAW files.", "The reference was calculated at its measured structure.", "The remaining notes are on the crystal's structure and ground state.", "In our tests on compounds of Rh, Ir, Pd, Pt or Au with oxygen or a halogen, the gap in r²SCAN was typically 30 to 50% narrower than HSE06's, which may itself be too wide."], "values": {"binding_energy_from_the_valence_band_top_eV": 308.56, "binding_energy_shift_eV": 1.36, "initial_state_part_eV": -0.45, "screening_part_eV": 1.81, "counted_from": "the valence band's top", "reference_counted_from": "the Fermi level"}, "structure": {"cell": {"a": 9.775, "c": 11.335}, "sites": [["Sr", "18e", 0.3696, 0, 0.25], ["Y", "6a", 0, 0, 0.25], ["Rh", "6b", 0, 0, 0], ["O", "36f", 0.0226, 0.179, 0.3877]], "relaxed_in": "r²SCAN", "starting_structure": "a calculated one from the Materials Project"}, "ground_state": {"method": "r²SCAN", "program": "our DFT code", "energy_above_hull_meV_per_atom": 0, "magnetic_order": "none"}, "run_times": {"this_property": ["Our DFT code, r²SCAN DFPT permittivity and Born charges with their ground state (22 atoms, 54 k-points, 54-point k-mesh for the density and further k-points of its own for the field's response): 15 s on 16 vCPUs (AMD EPYC).", "pydefect, image-charge correction: 2 s on 4 vCPUs (Intel Xeon).", "Its runs, timed or not, include those on its reference."]}}